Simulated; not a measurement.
{"formula": "La3Pt4Zn7", "space_group": "C2/m", "property": "orbital make-up of the electronic states", "method": {"name": "r²SCAN, with Löwdin's projections of the states", "program": "our DFT code", "known_error": "In our tests on 61 crystals, our DFT code and VASP agreed within 0.05 eV on a centre and 1 point on a share nine times in ten, but another choice of orbitals often changes a share by 10 to 60% of itself, and typically moves a centre by 0.1 eV, or by 0.3 for an early metal's d and 0.7 for a metal's p."}, "notes": ["Our DFT code projects the states on free atoms' orbitals, made orthogonal by Löwdin's method, and our own script averages over energy, so counts and shares are approximate.", "A shell's centre is the mean energy of the middle 80% of its filled states, over all its element's atoms, and its marks are the means around their 10% and 90% points. Its count includes its share of the bonds, so a formally empty shell has one too.", "In our tests against measurement (in arXiv:1505.05245 and arXiv:2007.11150), r²SCAN put the d states of Zn and Cd 1.6 to 3.2 eV too high.", "Energies are from the Fermi level, and states are counted down to −12 eV, or −17 for La 5d and Zn 3d. A shell may have gaps between its marks, so its centre is a mean and needn't be a level. Weight in a distant band can pull a mark far out, and the centre too.", "Densities of states are of both spins, and are converged to about 5%, except beside narrow peaks and in dips. Those at the Fermi level are averaged over about 0.1 eV, so beside a steep edge they take in its tail.", "The d shell of La is wide enough to take in part of the neighbours' states, so its weight in the filled states and at the Fermi level can be too high.", "The f shell of La is empty in the free atom, so its count is mixed in from other states, and its weight in the filled states and at the Fermi level depends much on the projection.", "These states are calculated without spin–orbit coupling, which would split Pt 5d."], "caution": "Some of these results are doubtful; see the notes after them.", "values": {"filled_shells": {"La 5d": {"electrons_per_atom": 2.5, "centre_eV": -2.8, "lower_mark_eV": -6.2, "upper_mark_eV": -0.3}, "La 4f": {"electrons_per_atom": 0.2, "centre_eV": -2.09, "lower_mark_eV": -4.8, "upper_mark_eV": -0.2}, "Pt 5d": {"electrons_per_atom": 9.2, "centre_eV": -3.35, "lower_mark_eV": -5.0, "upper_mark_eV": -2.3}, "Zn 3d": {"electrons_per_atom": 10.0, "centre_eV": -7.4, "lower_mark_eV": -7.8, "upper_mark_eV": -7.0}}, "states_at_the_fermi_level_per_eV_per_atom": 0.51, "mean_states_per_eV_per_atom_in_ranges_from_the_fermi_level": {"−1.5 to 0 eV": 0.39, "−0.3 to 0 eV": 0.51, "0 to 0.3 eV": 0.5, "0 to 1.5 eV": 0.5}, "shares_at_the_fermi_level_percent": {"La 5d": 37, "Pt 5d": 10, "La 4f": 5, "Zn 3d": 1, "the rest": 47}, "states_at_the_fermi_level_per_eV_per_atom_of_its_element": {"La 5d": 0.88, "La 4f": 0.12, "Pt 5d": 0.18, "Zn 3d": 0.008}}, "structure": {"cell": {"a": 15.722, "b": 4.378, "c": 9.384, "beta": 123.89}, "sites": [["La", "2a", 0, 0, 0], ["La", "4i", 0.2992, 0, 0.2945], ["Pt", "4i", 0.1148, 0, 0.8307], ["Pt", "4i", 0.3403, 0, 0.7156], ["Zn", "2c", 0, 0, 0.5], ["Zn", "4i", 0.1406, 0, 0.4189], ["Zn", "4i", 0.3267, 0, 0.9844], ["Zn", "4i", 0.4967, 0, 0.696]], "relaxed_in": "r²SCAN", "starting_structure": "a calculated one from the Alexandria database"}, "ground_state": {"method": "r²SCAN", "program": "our DFT code", "energy_above_hull_meV_per_atom": 23, "magnetic_order": "none"}, "notes_on_the_results": {"notes": ["Within 1.5 eV of the Fermi level the density of states, per eV and atom and averaged over about 0.1 eV, is highest (0.56) at +0.80 eV. Within 1.5 eV of the Fermi level it is lowest (0.33) at −0.80 eV.", "The rest of the states lies in shells that aren't named, such as most elements' outer s, or in no orbital, as between the atoms. At the Fermi level it is so large that the named shells are a poor description. Most metals' empty p shells aren't projected on, so their neighbours' counts and shares take in part of that weight."]}, "run_times": {"this_property": ["Our DFT code, r²SCAN single point with density of states (14 atoms, 9×9×9 k-mesh, 17×17×17 k-mesh for the density of states): 4.1 min on 16 vCPUs (AMD EPYC)."]}}